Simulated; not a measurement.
{"formula": "Ag3AsSe4", "space_group": "Pmn2_1", "property": "refractive index and optical absorption", "method": {"name": "r²SCAN+rVV10 by independent particles, moved to HSE06's gap, without excitons, local fields, phonons or spin–orbit coupling", "program": "dft", "known_error": "In our tests on 54 crystals with direct gaps over 1.2 eV, it missed the refractive index measured below the gap by 3% on average, while Abbe numbers were about a quarter too high, and absorption near the edge was often only half the measured."}, "notes": ["The onsets share the error of HSE06's gap. In our tests on 80 compounds of Cu or Ag, HSE06 missed the measured gap by 0.35 eV on average, and was usually too narrow.", "The remaining notes are on the crystal's structure and ground state.", "r²SCAN+rVV10 puts Cu's and Ag's filled d levels too high, so such a compound's gap is typically 0.6 to 1.1 eV too narrow, and can close."], "caution": "Some of these results are doubtful; see the notes after them.", "values": {"refractive_index_at_long_wavelengths": 3.1, "electronic_permittivity": 9.62, "refractive_index_at_589_nm": 3.66, "refractive_index_at_589_nm_by_polarisation": {"along a": 3.13, "along b": 3.88, "along c": 3.94}, "birefringence_at_long_wavelengths": 0.079, "birefringence_at_589_nm": 0.807, "abbe_number": null, "onset_of_direct_absorption_at_1_per_μm_eV": 1.05, "onset_above_band_gap_eV": 0.12, "onset_of_direct_absorption_at_10_per_μm_eV": 1.89, "direct_absorption_at_589_nm_per_μm": 21, "efficiency_of_an_ideal_solar_cell_0.5_μm_thick_by_direct_absorption_percent": 26.5}, "structure": {"cell": {"a": 7.97, "b": 7.409, "c": 6.664}, "sites": [["Ag", "2a", 0, 0.1627, 0], ["Ag", "4b", 0.2001, 0.2792, 0.3701], ["As", "2a", 0, 0.7996, 0.3993], ["Se", "2a", 0, 0.0755, 0.5756], ["Se", "2a", 0, 0.8132, 0.0466], ["Se", "4b", 0.2354, 0.6292, 0.4978]], "relaxed_in": "r²SCAN+rVV10", "starting_structure": "a guess, made by putting other elements into another crystal's structure, and relaxing or resizing it with learned potentials"}, "ground_state": {"method": "r²SCAN+rVV10", "program": "dft", "energy_above_hull_meV_per_atom": 39, "magnetic_order": "none"}, "notes_on_the_results": {"notes": ["Every transition is moved up by 0.56 eV, which makes the least direct gap 0.97 eV, as in HSE06. The band gap in HSE06 is 0.92 eV, and without phonons nothing is absorbed between the two.", "The transition across r²SCAN+rVV10's least direct gap, at Γ, is allowed: its Kane energy 2|p|²/m is 1.01 eV, as a mean over polarisations (3.0 along a, 0.00 along b and 0.00 along c).", "Some polarisation reaches 1 per μm at 0.98 eV, and at 1.40 eV all of them do, a spread of 0.42 eV. By axis, it is first reached at 0.98 eV along a, 1.40 eV along b and 1.33 eV along c.", "Up to 8 eV, the mean ε₂, smoothed, has peaks of 8.3 at 2.3 eV, 8.5 at 3.6 eV and 7.0 at 7.3 eV.", "Light of 589 nm lies above the direct gap, so the index there is the real part of a complex one, which we haven't tested and which can change fast with the wavelength. The mean index doesn't rise from 656 nm to 486, where it is 3.63 and 2.92, so it has no Abbe number.", "Sunlight (AM1.5G) offers 51.9 mA/cm² above the band gap of 0.92 eV, of which a film 500 nm thick on a mirror, with no reflection at its front, absorbs 45.4 by direct transitions. With only the radiative loss of a perfect absorber with that gap, a film's efficiency would be 26.5%. That is as uncertain as the absorption near the edge.", "The shift exceeds the gap that it corrects, so the strength of the absorption near the edge is uncertain. Local fields, which are strong in a molecule or a molecular ion, would lower the index most along its bonds, and can halve the birefringence.", "The remaining notes are on the crystal's structure and ground state.", "An estimate puts this formula's other structure higher. It rests on a stored DFT result in the DFT code's r²SCAN, shifted by a fit to the scale of the DFT code's r²SCAN+rVV10. Only the shift depends on a structure that a learned potential relaxed."]}, "run_times": {"this_property": ["HSE06 single point with band energies (16 atoms, 54 k-points, bands at 7 k-points): 1.7 min on 16 vCPUs (AMD EPYC).", "HSE06 single point (16 atoms, 54 k-points): 5.5 min on 16 vCPUs (AMD EPYC).", "r²SCAN+rVV10 single point with independent-particle optics (16 atoms, 96 k-points, 72 empty bands): 31 min on 4 vCPUs (AMD EPYC).", "r²SCAN+rVV10 single point with independent-particle optics (16 atoms, 96 k-points, 1 k-point for the optics, 21 empty bands): 38 s on 16 vCPUs (AMD EPYC).", "Together these used 4.2 vCPU-hours."]}}